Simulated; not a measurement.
{"formula": "Ce2Te7O17Br2", "space_group": "P2/c", "property": "Bader charges", "method": {"name": "r²SCAN, with Bader's analysis of the density", "program": "our DFT code", "known_error": "In our tests on over 100 crystals, our DFT code's and VASP's mean charges of an element differed by 0.01 e in the median, and by about 0.3 e at most, in perchlorates, where our DFT code's match a calculation with all the electrons."}, "notes": ["Sites are numbered by element in the order of the structure's list, and are given only where an element's atoms differ by 0.05 e or more.", "A Bader charge is not an oxidation state: in a salt it's usually smaller, and in an alloy it also counts how the atoms share the space.", "Our own script averages the atoms' charges, and gives any maximum of the density on a bond between two like atoms of a non-metal or metalloid to those atoms.", "The values leave out spin–orbit coupling.", "The remaining notes are on the crystal's structure and ground state.", "The gap in r²SCAN is typically 20 to 30% too narrow, by our tests.", "With spin–orbit coupling a gap in r²SCAN is usually too narrow, so it needn't be nearer the real one than the gap without."], "caution": "The crystal's structure or ground state is in some doubt; see the notes after the results.", "values": {"mean_charges_e": {"Ce": 2.51, "Te": 2.41, "Br": -0.67, "O": -1.21}, "charges_of_unlike_sites_e": {"Te1": 2.44, "Te2": 2.42, "Te3": 2.41, "Te4": 2.37, "O1": -1.22, "O2": -1.21, "O3": -1.19, "O4": -1.18, "O5": -1.18, "O6": -1.22, "O7": -1.22, "O8": -1.25, "O9": -1.21}, "mean_basin_volumes_Å3": {"Ce": 15.4, "Te": 19.3, "Br": 37.9, "O": 15.3}}, "structure": {"cell": {"a": 9.821, "b": 5.434, "c": 20.359, "beta": 110.78}, "sites": [["Ce", "4g", 0.0047, 0.1352, 0.4086], ["Te", "2e", 0, 0.4393, 0.25], ["Te", "4g", 0.2641, 0.3261, 0.579], ["Te", "4g", 0.2852, 0.3969, 0.909], ["Te", "4g", 0.326, 0.018, 0.7552], ["Br", "4g", 0.4708, 0.1673, 0.0807], ["O", "2f", 0.5, 0.8095, 0.25], ["O", "4g", 0.098, 0.2083, 0.2142], ["O", "4g", 0.1159, 0.9016, 0.0325], ["O", "4g", 0.1377, 0.4309, 0.0882], ["O", "4g", 0.1391, 0.1658, 0.8993], ["O", "4g", 0.1576, 0.3636, 0.349], ["O", "4g", 0.2137, 0.1259, 0.6631], ["O", "4g", 0.2219, 0.4076, 0.4766], ["O", "4g", 0.2749, 0.277, 0.8013]], "relaxed_in": "r²SCAN", "starting_structure": "a measured one from the Crystallography Open Database"}, "ground_state": {"method": "r²SCAN", "program": "our DFT code", "energy_above_hull_meV_per_atom": 0, "magnetic_order": "none"}, "notes_on_the_results": {"notes": ["The remaining notes are on the crystal's structure and ground state.", "The ground state's band edges weren't searched for again with spin–orbit coupling, so its gap with that may be too wide."]}, "run_times": {"this_property": ["Our DFT code, r²SCAN single point with Bader charges (56 atoms, 40 k-points): 1.8 min on 16 vCPUs (Intel Xeon)."]}}